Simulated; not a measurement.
{"formula": "Fe14IrZn", "space_group": "Cmmm", "property": "relaxed structure and formation energy", "method": {"name": "r²SCAN", "program": "dft", "known_error": "On magnetic metals in our tests, it missed measured formation enthalpies by 0.08 eV per atom and volumes by 2% on average. Its competing phases and elements may have used any of our builds. Put on one zero, their energies agreed within 0.13 meV per atom in nine of ten, but about one magnetic run in fifty ended in another state."}, "notes": ["A learned potential took the relaxation's first steps, and DFT finished it. No distortion of lower symmetry was looked for, except any that an order of spins or orbitals brings, so the crystal may be unstable against one.", "The values with spin–orbit coupling rest on a further run, with no atom moved and the spins started along c. All the others leave it out.", "The hull is built from a list of measured and predicted phases of these elements, in the same method. Most of those were relaxed by a learned potential and then loosely by DFT, which in a few left the potential's cell as it was.", "In our tests the cohesive energies of 22 transition metals missed by 0.4 eV per atom on average, and a compound carries its elements' errors in proportion.", "The states at the Fermi level are averaged over about 0.1 eV.", "A label such as Fe1 counts that element's sites, in the structure's order.", "The formation energy is relative to ferromagnetic bcc Fe, fcc Ir and hcp Zn.", "Our list of phases has no other structure of this formula, so none was compared.", "r²SCAN puts the magnetic metals Cr, Fe and Co too low in energy beside many of their compounds, so one that has been made can seem unstable, most of all where that element is among its competing phases. In our tests, the formation energies of CoSb, Co₂P, Zr₂Co, HfCo₂, FeGe, FeSi and Cr₃Si lay about 0.1 to 0.2 eV per atom above measured ones, but those of Pt's alloys with Cr or Fe (CrPt₃, FePt, FePt₃ and Fe₃Pt) lay about as far below.", "The magnetic orders were compared without spin–orbit coupling, which is strong on Ir, and can change which is lowest.", "r²SCAN can give a metal moments that are too large, or that the real one lacks, and can choose the wrong order."], "structure": {"cell": {"a": 5.815, "b": 8.187, "c": 8.119}, "sites": [["Fe", "2a", 0, 0, 0], ["Fe", "2b", 0.5, 0, 0], ["Fe", "4e", 0.25, 0.25, 0], ["Fe", "4f", 0.25, 0.25, 0.5], ["Fe", "8n", 0, 0.2493, 0.2487], ["Fe", "8o", 0.2491, 0, 0.2434], ["Ir", "2c", 0.5, 0, 0.5], ["Zn", "2d", 0, 0, 0.5]], "relaxed_in": "r²SCAN", "before_relaxation": {"source": "a calculated one from the Alexandria database", "space_group": "Cmmm", "cell": {"a": 5.772, "b": 8.149, "c": 8.129}, "sites": [["Fe", "2a", 0, 0, 0], ["Fe", "2b", 0.5, 0, 0], ["Fe", "4e", 0.25, 0.25, 0], ["Fe", "4f", 0.25, 0.25, 0.5], ["Fe", "8n", 0, 0.2489, 0.2493], ["Fe", "8o", 0.2485, 0, 0.2421], ["Ir", "2c", 0.5, 0, 0.5], ["Zn", "2d", 0, 0, 0.5]]}}, "values": {"formation_energy_eV_per_atom": -0.043, "energy_above_hull_meV_per_atom": 13, "cohesive_energy_eV_per_atom": 4.66, "band_gap_eV": 0.0, "states_at_fermi_level_per_eV_per_atom": 0.48, "unenhanced_sommerfeld_coefficient_mJ_per_K2_per_mol_of_atoms": 1.13, "density_g_per_cm3": 8.93, "volume_Å3_per_atom": 12.08, "magnetic_order": "ferromagnetic", "kind_of_order_is_decided_in_this_method": true, "net_moment_μB_per_formula_unit": 38.08, "formation_energy_with_spin_orbit_eV_per_atom": -0.043, "band_gap_with_spin_orbit_eV": 0.0, "states_at_fermi_level_with_spin_orbit_per_eV_per_atom": 0.48, "dimensions_of_bonding": 3, "is_polar": false, "nearest_neighbours_Å": {"Fe–Fe": 2.45, "Fe–Ir": 2.51, "Fe–Zn": 2.51}, "neighbours": {"Fe1, Fe2 and Fe3": "14 Fe (8 at 2.45 to 2.51 and 6 at 2.85 to 2.91 Å)", "Fe4": "10 Fe (4 at 2.51, 2 at 2.91 and 4 at 2.92 Å), 2 Zn at 2.51 Å and 2 Ir at 2.51 Å", "Fe5": "12 Fe (8 at 2.49 to 2.52 and 4 at 2.87 to 2.91 Å), 1 Zn at 2.89 Å and 1 Ir at 2.89 Å", "Fe6": "12 Fe (6 at 2.45 to 2.52 and 6 at 2.85 to 2.92 Å), 1 Zn at 2.54 Å and 1 Ir at 2.54 Å", "Ir": "12 Fe (4 at 2.51, 4 at 2.54 and 4 at 2.89 Å) and 2 Zn at 2.91 Å", "Zn": "12 Fe (4 at 2.51, 4 at 2.54 and 4 at 2.89 Å) and 2 Ir at 2.91 Å"}, "lowest_mixture_of_other_formulas": [{"formula": "Fe15Ir", "space_group": "Pm-3m", "share_of_atoms": 0.818, "formation_energy_eV_per_atom": -0.048, "structure_is_by_analogy": true}, {"formula": "Fe", "share_of_atoms": 0.108}, {"formula": "Ir2Zn11", "space_group": "I-43m", "share_of_atoms": 0.074, "formation_energy_eV_per_atom": -0.225, "structure_is_from": "the Materials Project"}], "energy_above_that_mixture_meV_per_atom": 13}, "run_times": {"relaxation_and_ground_state": ["The learned potential PET-OMat, first guess at the structure, which DFT may not use (16 atoms): 7 s on 4 vCPUs (AMD EPYC).", "r²SCAN single point, 2 runs (16 atoms): 28 s (48 k-points, spin-polarised) and 43 s (240 k-points, light settings) on 4 vCPUs (Intel Xeon).", "r²SCAN single point, 41 runs (spin-polarised): from 11 s (16 atoms, 240 k-points, light settings) to 5.8 min (32 atoms, 120 k-points, light settings) on 16 vCPUs, summing to 35 min.", "r²SCAN relaxation, 5 runs (spin-polarised): from 37 s (16 atoms, 192 k-points, 6 steps) to 4.2 min (32 atoms, 120 k-points, 7 steps) on 16 vCPUs (Intel Xeon), summing to 9.8 min.", "r²SCAN single point with band energies (16 atoms, 1,024 k-points, bands at 193 k-points, spin-polarised): 2.0 min on 16 vCPUs (Intel Xeon).", "r²SCAN single point with density of states (16 atoms, 108 k-points, 864-point k-mesh for the density of states, spin-polarised): 41 s on 16 vCPUs (Intel Xeon).", "r²SCAN+SOC single point with density of states (16 atoms, 108 k-points, 864-point k-mesh for the density of states): 1.9 min on 16 vCPUs (Intel Xeon).", "Together these used 13 vCPU-hours."]}}